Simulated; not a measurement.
{"material": "amorphous SiO₂/largely crystalline HfO₂ with an oxide layer of 50% B and 50% Mg", "family": "dipole layers between amorphous silica and largely crystalline hafnia", "design": {"dopant": "Mg", "codopant": "B", "share": 50}, "added_cations_1e14_per_cm2": {"B": 3.63, "Mg": 3.63}, "method": "Learned potentials made this structure. NEP89 quenched the two films, and PET-MAD relaxed them, and then, with every mass set to 25 u, melted the middle of the stack at 5000 K, held it at 3200 K for 4.5 ps, cooled it to 1400 K in 9 ps and then to 100 K, and relaxed it. r²SCAN in our DFT code at 500 eV (PAW, Γ point, dipole correction) then relaxed it for up to 12 steps, towards 0.12 eV/Å. Atoms tagged 0 stayed where the potentials put them, and those tagged 2 moved as one body. The undoped stacks' and crystalline oxides' values were calculated beforehand in our DFT code, with the same PAW files. A threshold shift is the vacuum step of a blank, which is the same stack with a layer of HfO₂, less this stack's.", "check_against_measurements": {"summary": "This method missed its check against measured shifts twice. At first, against the stack with no layer, only three of La, Al, Y, Mg and Sc had the right sign, where four were asked. The blank was brought in after that, and Ti, Ta, Sr and three lanthanides were tried, the last with Y standing in for them in the melt. Differences between layers were then 0.32 V off (root mean square), where 0.25 was allowed and predicting no change gives 0.44. Against the blank, ten of the 11 shifts were too negative, and two of the three measured as positive weren't reproduced. The most negative shift was about twice the largest reported for it, and for the four new elements with negative measured shifts, differences were no better than predicting none. So the check supports a large change's direction, and not its size. Most measured doses are unknown, and two values are inferred from abstracts. The other elements, and the gap, thickness and energy, are unchecked.", "properties": {"threshold shift": {"bar": "missed, with differences between layers 0.32 V off, where 0.25 was allowed and predicting no change gives 0.44, and two of three measured positive shifts not reproduced", "least_change_taken_as_resolved": "0.75 V"}}}, "limits": "There is no silicon channel, gate metal or fixed charge, and the layer was put at the interface by hand. The potentials have no explicit long-range electrostatics. PET-MAD's energies favour large dipoles more than r²SCAN's do, so it probably exaggerates differences between layers. The slab's free faces can set its gap. The melt's height is fixed by an assumed volume for each oxide, which the added thickness mostly repeats.", "zero_of_the_shifts": "The blank only adds HfO₂ to HfO₂, which should shift nothing, yet its vacuum step lies 0.26 ± 0.05 V from that of the stack with no layer, for an unknown cause. So the zero of these shifts is unsure by about that much, and those from the blank were mostly more negative than the measured ones. This layer's mean shift is negative from the blank and positive from the stack with no layer, so the calculation doesn't show which way it moves a threshold.", "cells": 127, "threshold_shift_V": {"mean": -0.23, "standard_error": 0.079}, "added_thickness_angstrom": {"mean": 1.833, "standard_error": 0.024}, "slab_gap_r2SCAN_plus_HSE06_opening_eV": {"mean": 4.921, "standard_error": 0.047}, "energy_per_cation_from_crystalline_oxide_eV": {"mean": 0.09, "standard_error": 0.032}, "single_cells_shifts_V": [-0.36, -1.4, 0.31, -0.62, 0.19, 0.22, -0.27, -1.7, -1.02, -0.09, -2.69, 0.44, -1.18, 0.07, 1.09, -0.22, -0.89, -0.74, 0.57, 0.7, -0.32, 0.95, 0.14, 0.1, -1.01, 0.66, 0.02, -1.47, 0.4, -0.62, 0.95, -1.1, -1.79, 0.63, 0.28, -0.02, -0.44, -1.09, -0.02, -1.25, -0.66, 0.76, -0.08, -2.37, 0.43, -0.22, 0.4, 0.01, -0.05, -0.56, 0.2, -1.13, -1.49, 0.91, 0.54, 0.73, -0.18, -0.81, -0.58, -0.47, 0.76, -0.47, -0.57, 0.07, 1.31, 1.03, 0.71, -1.03, -1.79, -1.12, 0.43, 0.91, -0.14, 1.8, -0.82, -2.07, -0.4, 0.27, -0.52, -0.39, -0.26, -0.77, -0.0, 0.32, -0.32, -0.21, -0.09, 0.2, 1.89, 0.58, -0.22, 0.54, -0.63, 0.97, 0.72, -1.41, -0.69, -1.73, -1.61, -0.0, -1.44, -0.59, -0.84, 0.85, -0.41, -0.1, 1.72, 0.14, -1.66, -0.1, -0.14, -0.61, 0.42, 0.91, 0.03, -0.56, -1.39, 0.51, -0.1, -2.79, -0.93, 0.9, -1.06, 0.53, -0.49, -0.78, 0.77], "report": "Means over 127 cells, each ± its standard error. Learned potentials melted, quenched and relaxed them, and r²SCAN relaxed their middles further.\nLeft out: 1 because the gap was under 0.2 eV.\nThreshold shift from the blank: −0.23 ± 0.08 V. Single cells scatter by 0.89 V, with quartiles of −0.78, −0.14 and +0.42 V.\nThat is a dipole of −0.08 ± 0.03 D for each added cation, counted positive where the hafnia's side is positive.\nFrom the stack with no layer, the shift would be +0.04 ± 0.08 V. The check against measurements didn't settle which zero is better. Of its oxygens, 25% also bind Si and 63% Hf. Its depths have a standard deviation of 1.8 Å.\nMg: effective coordination number 4.1, with Mg–O bonds of 2.02 Å. Of its oxygens, 41% also bind Si and 62% Hf. Its depths have a standard deviation of 2.0 Å.\nAgainst the stack with no layer, Si–O–Si bridges change by −1.3 ± 0.2 a cell, and oxygens on just one Si by +2.7 ± 0.4. Against the blank, whose HfO₂ itself opens about two bridges, they change by +0.7 ± 0.2 and −1.4 ± 0.4.\nThickness added to the stack with no layer: +1.83 ± 0.02 Å. The melt was held 1.79 Å taller, by an assumed 24.7 Å³ for each added cation with its oxygen, so this thickness mostly repeats an input.\nGap of the whole slab: 4.92 ± 0.05 eV, against 5.10 in the blank. It is r²SCAN's mean of 3.83 eV, plus the 1.09 eV that HSE06 adds in 4 of the cells.\nIn r²SCAN the highest filled state lies 94% on O, with 28% in the two unmelted outer layers. In r²SCAN the lowest empty state lies 51% on Hf, 44% on O, with 65% in the two unmelted outer layers. A state's shares are as our DFT code divides it among the atoms, and another division would give other shares.\nEnergy to take in a cation from B₂O₃ (space group 152, relaxed in r²SCAN in VASP) and MgO (space group 225, relaxed in r²SCAN in VASP): +0.09 ± 0.03 eV. It includes what the fast quench leaves in the glass.\nr²SCAN's root mean square force on the melted atoms was 0.18 eV/Å before it relaxed them. The largest force left in a cell has a median of 0.10 eV/Å, and is at most 1.55.", "run_times": ["melt and quench of 2 cells with the learned potential PET-MAD, 64 runs (162 atoms): 2,674 to 4,575 s each on 4 vCPUs (AMD EPYC, Intel Xeon).", "r²SCAN relaxation in our DFT code, 128 runs (162 atoms): 99 to 1,332 s each on 16 vCPUs (AMD EPYC, Intel Xeon).", "HSE06 single point in our DFT code, 4 runs (162 atoms): 365 to 832 s each on 16 vCPUs (AMD EPYC, Intel Xeon)."]}